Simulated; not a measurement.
{"formula": "TiWB", "space_group": "Cmcm", "property": "Bader charges", "method": {"name": "r²SCAN, with Bader's analysis of the density", "program": "our DFT code", "known_error": "In our tests on over 100 crystals, our DFT code's and VASP's mean charges of an element differed by 0.01 e in the median, and by about 0.3 e at most, in perchlorates, where our DFT code's match a calculation with all the electrons."}, "notes": ["A Bader charge is not an oxidation state: in a salt it's usually smaller, and in an alloy it also counts how the atoms share the space.", "Our own script averages the atoms' charges, and gives any maximum of the density on a bond between two like atoms of a non-metal or metalloid to those atoms.", "Electrons between the atoms, as in an electride, count as an atom's unless the density has a maximum there.", "The values leave out spin–orbit coupling."], "structure": {"cell": {"a": 3.221, "b": 14.758, "c": 3.094}, "sites": [["Ti", "4c", 0, 0.0854, 0.25], ["W", "4c", 0, 0.2998, 0.25], ["B", "4c", 0, 0.4675, 0.25]], "relaxed_in": "r²SCAN", "starting_structure": "a calculated one from the Alexandria database"}, "values": {"mean_charges_e": {"Ti": 1.45, "W": -0.33, "B": -1.12}, "mean_basin_volumes_Å3": {"Ti": 8.8, "W": 17.6, "B": 10.3}}, "ground_state": {"method": "r²SCAN", "program": "our DFT code", "energy_above_hull_meV_per_atom": 7, "magnetic_order": "none"}, "run_times": {"this_property": ["Our DFT code, r²SCAN single point with Bader charges (6 atoms, 1,200 k-points): 22 s on 4 vCPUs (AMD EPYC)."]}}